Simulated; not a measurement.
{"formula": "MgCdSeS", "space_group": "P3m1", "property": "Seebeck coefficient against doping and temperature", "of": {"carriers": "electrons"}, "method": {"name": "Boltzmann equation at a constant relaxation time, on HSE06's bands with spin–orbit coupling, as our own script fitted them to its levels and r²SCAN's", "program": "The DFT code and BoltzTraP2 26.3.1", "known_error": "In our only tests with gaps over 1 eV in r²SCAN, on three oxides and TiCoSb, whose gaps reach 2.2 eV, it fell short of all 14 measured coefficients, typically by a third."}, "notes": ["BoltzTraP2 interpolated the bands from 84 k-points that symmetry leaves distinct, and misses further points near the edges by about 1 meV.", "Each mass is that of one parabolic band with as many electrons and the same conductivity or Seebeck coefficient.", "The values without an axis are for grains of all orientations side by side.", "While one sign of carrier conducts, the coefficient depends on how the relaxation time changes with energy, and not on its length. The second set of values has scattering in proportion to the density of states, which in doped crystals missed measurements by more, nearly always falling short, and sometimes had the wrong sign.", "The highest power factor is sought among the dopings of 10¹⁷ to 10²¹ per cm³ that give the coefficient the carriers' own sign, and leave the Fermi level within 0.5 eV of the gap.", "Doping only moves the Fermi level in the static crystal's bands, which is crude at 10²¹ per cm³. Phonon drag and polarons are left out, and whether the crystal can be so doped or so heated isn't calculated.", "The remaining notes are on the crystal's structure and ground state.", "The gap in r²SCAN+rVV10 is typically 20 to 30% too narrow, by our tests."], "caution": "Some of these results are doubtful; see the notes after them.", "structure": {"cell": {"a": 4.158, "c": 6.79}, "sites": [["Mg", "1a", 0, 0, 0], ["Cd", "1b", "1/3", "2/3", 0.4708], ["Se", "1a", 0, 0, 0.6208], ["S", "1b", "1/3", "2/3", 0.0972]], "relaxed_in": "r²SCAN+rVV10", "starting_structure": "a calculated one from the Open Quantum Materials Database"}, "values": {"net_doping_per_cm3": [1e+18, 1e+19, 1e+20, 1e+21], "seebeck_coefficient_microvolt_per_K": {"300 K": [-280, -111, -29, null], "600 K": [-370, -184, -57, null], "900 K": [-425, -234, -84, null]}, "seebeck_coefficient_with_scattering_by_density_of_states_microvolt_per_K": {"300 K": [-232, -76, -12, null], "600 K": [-318, -137, -26, null], "900 K": [-370, -181, -42, null]}, "seebeck_coefficient_by_axis_microvolt_per_K": {"a": {"300 K": [-280, -111, -29, null], "600 K": [-370, -183, -57, null], "900 K": [-424, -233, -84, null]}, "c": {"300 K": [-281, -112, -29, null], "600 K": [-371, -185, -58, null], "900 K": [-427, -235, -86, null]}}, "conductivity_over_relaxation_time_1e18_per_ohm_m_s": {"300 K": [0.14, 1.4, 11, null], "600 K": [0.14, 1.3, 11, null], "900 K": [0.13, 1.3, 11, null]}, "conductivity_over_relaxation_time_by_axis_1e18_per_ohm_m_s": {"a": {"300 K": [0.14, 1.4, 11, null], "600 K": [0.14, 1.3, 11, null], "900 K": [0.13, 1.3, 11, null]}, "c": {"300 K": [0.14, 1.4, 12, null], "600 K": [0.14, 1.4, 12, null], "900 K": [0.13, 1.3, 11, null]}}, "fermi_level_above_the_conduction_band_bottom_eV": {"300 K": [-0.01, 0.08, 0.36, null], "600 K": [-0.09, 0.05, 0.36, null], "900 K": [-0.19, 0.01, 0.34, null]}, "conductivity_mass_in_electron_masses": {"300 K": [0.19, 0.2, 0.25, null], "600 K": [0.21, 0.21, 0.25, null], "900 K": [0.22, 0.22, 0.26, null]}, "seebeck_mass_in_electron_masses": {"300 K": [0.19, 0.19, 0.21, null], "600 K": [0.19, 0.19, 0.21, null], "900 K": [0.2, 0.2, 0.21, null]}, "highest_power_factor_over_relaxation_time_1e10_W_per_m_K2_s": {"300 K": 1.8, "600 K": 4.8, "900 K": 8.6}, "doping_at_that_power_factor_per_cm3": {"300 K": 7e+18, "600 K": 2e+19, "900 K": 4e+19}, "seebeck_coefficient_at_that_power_factor_microvolt_per_K": {"300 K": -135, "600 K": -134, "900 K": -137}, "gap_of_these_bands_eV": 2.29}, "ground_state": {"method": "r²SCAN+rVV10", "program": "dft", "energy_above_hull_meV_per_atom": 64, "magnetic_order": "none"}, "notes_on_the_results": {"notes": ["The bands are r²SCAN's, corrected by a fit to HSE06's own levels at 56 k-points. Near the edges the fit misses a point that is left out of it by about 1 meV, on average.", "The bands have a gap of 2.29 eV, against a gap of 1.89 eV in r²SCAN with spin–orbit coupling.", "Within 0.3 eV of their bottom, the conduction bands have minima at Γ (one valley).", "A null Seebeck coefficient at one doping is where the Fermi level would lie over 0.5 eV beyond the gap, which wasn't calculated."]}, "run_times": {"this_property": ["r²SCAN single point, 2 runs (4 atoms): 6 s (144 k-points) and 9 s (450 k-points) on 4 vCPUs (AMD EPYC).", "r²SCAN single point with band energies, 2 runs (4 atoms, 144 k-points): 6 s (bands at 82 k-points) and 6 s (bands at 4 k-points) on 4 vCPUs (AMD EPYC).", "r²SCAN+SOC single point with band energies, 4 runs (4 atoms, 144 k-points): from 13 s (bands at 18 k-points) to 24 s (bands at 56 k-points) on 4 vCPUs (AMD EPYC), summing to 73 s.", "Gaussian-process model of a hybrid's correction to the bands, 3 runs: 1 to 2 s each on 4 vCPUs, summing to 4 s.", "HSE06+SOC single point with band energies, 2 runs (4 atoms, 75 k-points, light settings): 69 s (bands at 18 k-points) and 99 s (bands at 26 k-points) on 16 vCPUs (AMD EPYC).", "BoltzTraP2, band interpolation and Boltzmann transport (4 atoms, 8 bands, 84 irreducible k-points): 7 s on 4 vCPUs (AMD EPYC).", "BoltzTraP2, band interpolation and search for valleys (4 atoms, 8 bands, 84 irreducible k-points): 4 s on 4 vCPUs (AMD EPYC).", "Together these used 52 vCPU-minutes."]}}